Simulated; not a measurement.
{"formula": "Zn3SeS2", "space_group": "Cc", "property": "self-trapping of a carrier as a small polaron", "of": {"carrier": "hole"}, "method": {"name": "r²SCAN supercell at one k-point, searched from several distortions in PBEsol, with the carrier's self-interaction avoided by taking its energy from an orbital of the distorted, neutral cell and its forces from a run with a twentieth of it", "program": "VASP 6.6.1, with our DFT code for the permittivities", "known_error": "In 34 cases in oxides and halides, of which only three were free holes, it agreed with measurement on whether a carrier traps itself."}, "notes": ["Only a few of the crystal's bonds and sites were distorted, so a trap elsewhere isn't ruled out.", "The remaining notes are on the crystal's structure and ground state.", "The gap in r²SCAN is typically 20 to 30% too narrow, by our tests."], "structure": {"cell": {"a": 6.712, "b": 11.63, "c": 6.71, "beta": 109.46}, "sites": [["Zn", "4a", 0, 0.0828, 0], ["Zn", "4a", 0.0152, 0.2437, 0.5009], ["Zn", "4a", 0.0183, 0.4102, 0.0132], ["Se", "4a", 0.386, 0.0848, 0.1288], ["S", "4a", 0.3857, 0.2524, 0.6301], ["S", "4a", 0.3865, 0.417, 0.1297]], "relaxed_in": "r²SCAN", "starting_structure": "a calculated one from the Alexandria database"}, "values": {"trapping_energy_eV": 0.0}, "ground_state": {"method": "r²SCAN", "program": "our DFT code", "energy_above_hull_meV_per_atom": 6, "magnetic_order": "none"}, "notes_on_the_results": {"notes": ["The supercell has 48 atoms, and its images lie 10.3 Å apart. In that cell, at one mean-value k-point, away from Γ, VASP relaxed six starting distortions with PBEsol, in which none bound the hole, and then the likeliest of them with r²SCAN. In r²SCAN, at that k-point, the undistorted cell's highest filled orbital is 42% on S, 34% on Se and 24% on Zn, counting only what lies within spheres about the atoms.", "No self-trapped hole was found. From the likeliest starting structure it spread too far to count as localised in both functionals, even when the forces that it exerts on the atoms were artificially increased. So the trapping energy is given as 0. A large polaron, wider than the cell, isn't ruled out.", "A starting distortion around a single atom was calculated for S, Se and Zn. A lower state may have been missed, since the starting structures covered one of the three sites of Zn. The valence-band top is mixed with Zn's 3d levels, which r²SCAN puts too high. That favours a free hole, so a hole that would trap itself may have been missed."]}, "run_times": {"this_property": ["Our DFT code, r²SCAN single point (12 atoms, 36 k-points): 7 s on 4 vCPUs (Intel Xeon 6975P-C).", "Our DFT code, r²SCAN DFPT Γ-point phonons, permittivity and Born charges with their ground state (12 atoms, 4×4×4 k-mesh, further k-points of its own for the field's response): 79 s on 16 vCPUs (AMD EPYC)."]}}